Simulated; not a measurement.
{"formula": "Na2Mg(PO4)F", "space_group": "Pbcn", "property": "refractive index and optical absorption", "method": {"name": "r²SCAN by independent particles, moved to HSE06's gap, without excitons, local fields, phonons or spin–orbit coupling", "program": "dft", "known_error": "In our tests on 54 crystals with direct gaps over 1.2 eV, it missed the refractive index measured below the gap by 3% on average, while Abbe numbers were about a quarter too high, and absorption near the edge was often only half the measured."}, "notes": ["The onsets share the error of HSE06's gap. In our tests on 19 crystals other than halides to which it gave over 6 eV, HSE06 missed the measured gap, mostly an edge of absorption, by 0.65 eV on average, and was usually too narrow.", "The remaining notes are on the crystal's structure and ground state.", "The gap in r²SCAN is typically 20 to 30% too narrow, by our tests."], "structure": {"cell": {"a": 5.191, "b": 13.686, "c": 11.648}, "sites": [["Na", "8d", 0.2399, 0.2455, 0.1715], ["Na", "8d", 0.2447, 0.3772, 0.9185], ["Mg", "8d", 0.2209, 0.4865, 0.6765], ["P", "8d", 0.2064, 0.1179, 0.9123], ["O", "8d", 0.0871, 0.1018, 0.6076], ["O", "8d", 0.1473, 0.4639, 0.3476], ["O", "8d", 0.2113, 0.2819, 0.3682], ["O", "8d", 0.2362, 0.3909, 0.5418], ["F", "4c", 0, 0.0896, 0.25], ["F", "4c", 0, 0.6232, 0.25]], "relaxed_in": "r²SCAN", "starting_structure": "a measured one from the Crystallography Open Database"}, "values": {"refractive_index_at_long_wavelengths": 1.51, "electronic_permittivity": 2.28, "refractive_index_at_589_nm": 1.52, "birefringence_at_long_wavelengths": 0.003, "birefringence_at_589_nm": 0.003, "abbe_number": 84, "onset_of_direct_absorption_at_1_per_μm_eV": 7.99, "onset_above_band_gap_eV": 1.22, "onset_of_direct_absorption_at_10_per_μm_eV": 8.48, "direct_absorption_at_589_nm_per_μm": 0, "efficiency_of_an_ideal_solar_cell_0.5_μm_thick_by_direct_absorption_percent": 0.0}, "ground_state": {"method": "r²SCAN", "program": "dft", "energy_above_hull_meV_per_atom": 0, "magnetic_order": "none"}, "notes_on_the_results": {"notes": ["Every transition is moved up by 1.13 eV, which makes the least direct gap 6.78 eV, as in HSE06. That is also its band gap.", "The transition across r²SCAN's least direct gap, at Γ, is forbidden or nearly so: its Kane energy 2|p|²/m is under 0.01 eV. The first transition at that point whose mean Kane energy is 1 eV or more lies 1.35 eV higher.", "Direct absorption that is under 1 per μm, but can still matter in a thick piece, begins at the least direct gap of 6.78 eV.", "Some polarisation reaches 1 per μm at 7.77 eV, and at 8.19 eV all of them do, a spread of 0.42 eV. By axis, it is first reached at 8.12 eV along a, 8.19 eV along b and 7.77 eV along c.", "Up to 14 eV, the mean ε₂, smoothed by 0.1 eV, has a peak of 2.1 at 11.5 eV."]}, "run_times": {"this_property": ["HSE06 single point with band energies (72 atoms, 8 k-points, bands at 4 k-points): 42 s on 32 vCPUs (AMD EPYC).", "r²SCAN single point with independent-particle optics (72 atoms, 20 k-points, 10-point k-mesh for the optics, 457 bands, k·p interpolation between the k-points): 84 s on 16 vCPUs (AMD EPYC).", "r²SCAN single point with independent-particle optics (72 atoms, 20 k-points, 1 k-point for the optics, 134 empty bands): 46 s on 16 vCPUs (Intel Xeon).", "Together these used 57 vCPU-minutes."]}}